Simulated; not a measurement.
{"formula": "AgCrS2", "space_group": "P6_3/mmc", "property": "band gap and magnetic moments under pressure", "method": {"name": "r²SCAN, from cells of slightly less and more volume with the shape and atoms relaxed, at 0 K", "program": "dft", "known_error": "In our tests of r²SCAN on nine mostly stiff crystals without moments, the gap's dE/d ln V was on average 1.0 eV from the measured one and its dE/dP 7 meV per GPa, though a soft crystal's error per GPa can be many times that, and those tests say nothing of a magnet's slopes."}, "notes": ["The remaining notes are on the crystal's structure and ground state.", "r²SCAN can choose the wrong magnetic order, or give one to a crystal that really has none."], "caution": "Some of these results are doubtful; see the notes after them.", "values": {"gap_slope_with_pressure_meV_per_GPa": null, "gap_slope_with_log_volume_eV": null, "least_direct_gap_slope_with_log_volume_eV": 1.55, "log_moment_slope_with_log_volume": 0.48, "hydrostatic_bulk_modulus_GPa": 70.7}, "structure": {"cell": {"a": 3.527, "c": 14.537}, "sites": [["Ag", "2c", "1/3", "2/3", 0.25], ["Cr", "2a", 0, 0, 0], ["S", "4f", "1/3", "2/3", 0.0875]], "relaxed_in": "r²SCAN", "starting_structure": "a calculated one from the Alexandria database"}, "ground_state": {"method": "r²SCAN", "program": "dft", "energy_above_hull_meV_per_atom": 0, "band_gap_eV": 1.36, "magnetic_order": "antiferromagnetic"}, "notes_on_the_results": {"notes": ["With 2% less and more volume (steps of 0.02 in ln V), and the shape and atoms relaxed, in the same magnetic order, the pressure changes by +1.47 and −1.36 GPa, which is a bulk modulus of 70.7 GPa. Each 1% of volume changes a by 0.45% and c by 0.09%.", "The r²SCAN gap changes by −43 meV when squeezed and by +33 meV when stretched. Those make no single slope. The squeezed side alone gives a dE/d ln V of 2.13 eV and the stretched side 1.63, and neither counts as a result.", "The least direct gap changes by −35 meV when squeezed and by +27 meV when stretched, so its dE/d ln V is 1.55 eV and its dE/dP is −22.0 meV per GPa.", "The integral of the spin density's size, which is 0.84 μB per atom, changes by −0.95% when squeezed and by +0.97% when stretched, so d ln m/d ln V is 0.48.", "The remaining notes are on the crystal's structure and ground state.", "Without a U, the gap in r²SCAN of a compound with moments on an open d shell can be several times too narrow."]}, "run_times": {"this_property": ["r²SCAN relaxation in a fixed cell, 5 runs (8 atoms, 363 k-points, spin-polarised): from 4 s (1 step) to 11 s (2 steps) on 16 vCPUs, summing to 45 s.", "r²SCAN single point with band energies, 3 runs (8 atoms, 363 k-points, spin-polarised): from 17 s (bands at 27 k-points) to 18 s (bands at 33 k-points) on 4 vCPUs, summing to 52 s.", "Together these used 15 vCPU-minutes."]}}